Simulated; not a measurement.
{"formula": "Sn5GeTe7", "space_group": "C2/m", "property": "electric field gradients and quadrupole couplings", "method": {"name": "r²SCAN+rVV10", "program": "dft", "known_error": "In our tests on 74 crystals, 83 quadrupole couplings of various elements lay typically 10% from the measured ones, and within 25% four times in five, though small ones can be far off."}, "notes": ["The gradients are for atoms at rest. Vzz is the tensor's principal value of largest size. A coupling is the size of eQVzz/h, for the isotope's tabulated quadrupole moment Q (Stone, IAEA, INDC(NDS)-0833, 2021). A site's number counts its element's sites in the structure's order.", "Spin–orbit coupling is left out, which can move the gradients at and beside Sn and Te. In our tests it moved some heavy elements' by next to nothing, and Bi's in Bi₂Se₃ by over half."], "caution": "Some of these results are doubtful; see the notes after them.", "structure": {"cell": {"a": 14.596, "b": 4.321, "c": 26.032, "beta": 91.25}, "sites": [["Sn", "2a", 0, 0, 0], ["Sn", "2c", 0, 0, 0.5], ["Sn", "4i", 0.2705, 0, 0.4218], ["Sn", "4i", 0.2801, 0, 0.0776], ["Sn", "4i", 0.436, 0, 0.8535], ["Sn", "4i", 0.4418, 0, 0.6493], ["Ge", "4i", 0.1594, 0, 0.7171], ["Te", "4i", 0.0886, 0, 0.8906], ["Te", "4i", 0.0932, 0, 0.6131], ["Te", "4i", 0.1836, 0, 0.3164], ["Te", "4i", 0.1942, 0, 0.1788], ["Te", "4i", 0.3615, 0, 0.9636], ["Te", "4i", 0.3629, 0, 0.5345], ["Te", "4i", 0.452, 0, 0.2513]], "relaxed_in": "r²SCAN+rVV10", "starting_structure": "a calculated one from the Alexandria database"}, "values": {"sites": {"Sn1": {"Vzz_1e21_V_per_m2": null}, "Sn2": {"Vzz_1e21_V_per_m2": 5.81, "asymmetry": 0.01}, "Sn3": {"Vzz_1e21_V_per_m2": -3.68, "asymmetry": 0.05}, "Sn4": {"Vzz_1e21_V_per_m2": -2.56, "asymmetry": 0.34}, "Sn5": {"Vzz_1e21_V_per_m2": 5.62, "asymmetry": 0.16}, "Sn6": {"Vzz_1e21_V_per_m2": -0.76, "asymmetry": 0.55}, "Ge": {"Vzz_1e21_V_per_m2": 2.98, "asymmetry": 0.56, "Vzz_axis": "at 75° to its shortest bond (to Te)", "isotope": "73Ge", "quadrupole_coupling_size_MHz": 14.1, "highest_NQR_line_MHz": 2.29}, "Te1": {"Vzz_1e21_V_per_m2": -19.2, "asymmetry": 0.05}, "Te2": {"Vzz_1e21_V_per_m2": 12.3, "asymmetry": 0.61}, "Te3": {"Vzz_1e21_V_per_m2": -9.02, "asymmetry": 0.51}, "Te4": {"Vzz_1e21_V_per_m2": 4.03, "asymmetry": 0.23}, "Te5": {"Vzz_1e21_V_per_m2": -5.06, "asymmetry": 0.9}, "Te6": {"Vzz_1e21_V_per_m2": -4.2, "asymmetry": 0.87}, "Te7": {"Vzz_1e21_V_per_m2": -7.77, "asymmetry": 0.0}}}, "ground_state": {"method": "r²SCAN+rVV10", "program": "dft", "energy_above_hull_meV_per_atom": 38, "magnetic_order": "none"}, "notes_on_the_results": {"notes": ["In 10²¹ V/m², Vzz comes out as −0.94 (asymmetry 0.69) at Sn1. That isn't given as a value, since it changes much with the k-points.", "By Löwdin's projections, Ge's p orbital along the axis of Vzz holds 0.66 electrons, and the two across it 0.74 each on average. These counts move charge from anions to cations, so they compare only between sites with like neighbours, and to about 0.03 electron. In our tests an imbalance of under 0.2 electron followed the gradient poorly.", "At Sn2, Sn3, Sn4, Sn5, Sn6, Te1, Te2, Te3, Te4, Te5, Te6 and Te7, a coarser mesh of k-points may change the gradient by up to a quarter, or by 0.04 × 10²¹ V/m² where it is small.", "Where the asymmetry is near 1, Vzz's sign and axis say little.", "The remaining notes are on the crystal's structure and ground state.", "The crystal's relaxation began in space group Cm with 26 atoms in the primitive cell, and ended within 0.03 Å of the higher symmetry of space group C2/m."]}, "run_times": {"this_property": ["r²SCAN+rVV10 single point with electric field gradients, 2 runs (26 atoms): 2.4 min (80 k-points) and 2.4 min (144 k-points) on 16 vCPUs (Intel Xeon).", "r²SCAN+rVV10 single point (26 atoms, 144 k-points): 3.8 min on 16 vCPUs (Intel Xeon).", "Together these used 2.3 vCPU-hours."]}}